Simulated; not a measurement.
{"formula": "CdAmTiSbO7", "space_group": "Imma", "property": "effective masses", "method": {"name": "r²SCAN without spin–orbit coupling or phonons, as the bare bands' conductivity masses, averaged over each edge's carriers at 300 K", "program": "The DFT code and BoltzTraP2 26.3.1"}, "notes": ["A carrier's mass is the harmonic mean over directions.", "The distance to the next band is the least at one k-point, among the states within 0.1 eV of the edge.", "A density-of-states mass is that of one band with both spins which would hold as many carriers.", "The moments are held in their order, which a real crystal may have lost at 300 K. Another order, even of nearly the same energy, can halve or double a heavy mass.", "Values are capped at 50 mₑ. A heavier mass is only rough, and the interpolation's noise can make it far too light.", "In reality an actinide's 5f bands are much changed by spin–orbit coupling and by correlation, which are left out, so the figures for any edge that is made of them are only a rough guide.", "Coordinates of k are in the reciprocal axes of the conventional cell.", "The remaining notes are on the crystal's structure and ground state.", "Nearly all the compounds of Am from which the hull is built are copies of like elements' compounds, so a missing competing phase is likelier than usual.", "A partly filled 5f shell has several states in r²SCAN, and a calculation can end in one that is up to 0.1 eV per atom above the lowest, with another gap and another ranking of the magnetic orders. In our tests against measurement, r²SCAN bound trivalent americium too weakly, by about 0.8 eV for each Am atom, and tetravalent by 0.4. So it can make americium divalent where it really isn't.", "The ground state's moments on americium are the spins alone, without the orbital moments that spin–orbit coupling brings. In trivalent americium, the usual kind, the orbital moment cancels the spin, so americium may really have no moment.", "r²SCAN puts the filled 5f levels of americium too high and the empty ones too low, so the real gap may be much wider than r²SCAN's, as it was by 1.5 to 2 eV in our tests of three dioxides.", "r²SCAN can choose the wrong magnetic order, or give one to a crystal that really has none."], "caution": "Some of these results are doubtful; see the notes after them.", "structure": {"cell": {"a": 7.22, "b": 7.392, "c": 10.224}, "sites": [["Cd", "4c", 0.25, 0.25, 0.25], ["Am", "4a", 0, 0, 0], ["Ti", "4d", 0.25, 0.25, 0.75], ["Sb", "4b", 0, 0, 0.5], ["O", "4e", 0, 0.25, 0.1296], ["O", "4e", 0, 0.25, 0.423], ["O", "4e", 0, 0.25, 0.8237], ["O", "16j", 0.1998, 0.056, 0.6237]], "relaxed_in": "r²SCAN", "starting_structure": "a guess, made by putting other elements into another crystal's structure, with its cell estimated from like compounds, by learned potentials and a fit to DFT's volumes"}, "values": {"electron_mass_mₑ": 9.6, "electron_masses_by_direction_mₑ": {"along a": 6.6, "along b": 7.3, "along c": 40}, "electron_density_of_states_mass_mₑ": 8.6, "effective_density_of_conduction_states_at_300_K_per_cm3": 6.3e+20, "conduction_bottom_at": "near k = (0, 0.44, 0)", "distance_to_the_next_conduction_band_of_its_spin_eV": 0.0, "distance_to_the_conduction_bottom_of_the_other_spin_eV": 0.27, "hole_mass_mₑ": 4.6, "hole_masses_by_direction_mₑ": {"along b": 2.1, "along a": 6.3, "along c": "over 50"}, "hole_density_of_states_mass_mₑ": 5.2, "effective_density_of_valence_states_at_300_K_per_cm3": 3e+20, "valence_top_at": "near k = (0.56, 0, 0)", "distance_to_the_next_valence_band_of_its_spin_eV": 0.12, "distance_to_the_valence_top_of_the_other_spin_eV": 2.59}, "ground_state": {"method": "r²SCAN", "program": "dft", "energy_above_hull_meV_per_atom": 0, "magnetic_order": "ferromagnetic", "kind_of_order_is_decided_in_this_method": false}, "notes_on_the_results": {"notes": ["Holes, whose edge lies at a point near k = (0.56, 0, 0): 2.08 mₑ along b, 6.30 along a and 90 along c, with a harmonic mean of 4.61. Their density-of-states mass, that of one band with both spins which would hold as many carriers as all their valleys do, is 5.24 mₑ. At the edge's own wavevector, the next band of its spin lies 0.20 eV lower. Among the states within 0.1 eV of the edge, that vertical distance falls to about 0.12 eV. The other spin's edge lies about 2.59 eV lower.", "HSE06 puts the conduction bottom at Γ, so the electrons' masses may differ from these.", "The gap of these bands, 0.60 eV, is well under HSE06's, 2.54, so their edges may be other states than the real ones, or have other shapes.", "The remaining notes are on the crystal's structure and ground state.", "The magnetic order is undecided, since the lowest states are too close to rank with confidence.", "The gap depends on the order: in r²SCAN and on the same k-points, another state, with opposed spins and no net moment, has a gap that is 0.07 eV wider."], "on_the_method": {"known_error": "We have no test on magnets or on bands as narrow as its electrons' and holes', whose masses depend strongly on the functional, and whose real carriers often hop as small polarons."}}, "run_times": {"this_property": ["r²SCAN single point with band energies, 6 runs (22 atoms, 192 k-points, spin-polarised): from 61 s (bands at 2 k-points) to 3.1 min (bands at 320 k-points) on 16 vCPUs (Intel Xeon), summing to 12 min.", "BoltzTraP2, band interpolation and Boltzmann transport (22 atoms, 6 bands, 361 irreducible k-points): 5 s on 4 vCPUs (Intel Xeon).", "Together these used 3.2 vCPU-hours."]}}